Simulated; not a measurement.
{"material": "amorphous SiO₂/largely crystalline HfO₂ with an oxide layer of 50% Ge and 50% Ti", "family": "dipole layers between amorphous silica and largely crystalline hafnia", "design": {"dopant": "Ge", "codopant": "Ti", "share": 50}, "added_cations_1e14_per_cm2": {"Ge": 3.63, "Ti": 3.63}, "method": "Learned potentials made this structure. NEP89 quenched the two films, and PET-MAD relaxed them, and then, with every mass set to 25 u, melted the middle of the stack at 5000 K, held it at 3200 K for 4.5 ps, cooled it to 1400 K in 9 ps and then to 100 K, and relaxed it. r²SCAN at 500 eV (PAW, Γ point, dipole correction) then relaxed it for up to 12 steps, towards 0.12 eV/Å. Atoms tagged 0 stayed where the potentials put them, and those tagged 2 moved as one body. The undoped stacks' and crystalline oxides' values were calculated beforehand in the DFT code, with the same PAW files. A threshold shift is the vacuum step of a blank, which is the same stack with a layer of HfO₂, less this stack's.", "check_against_measurements": "This method missed its check: for six elements, differences between mean shifts were 0.32 V off, where 0.25 was allowed and predicting no change gives 0.44. That supports a large change's direction, and not its size. The other quantities are unchecked. No measured shift was compared for Ge. Measured with Ti alone, in other stacks: about +0.25 V for 1 nm of its oxide (Maeng et al., Applied Physics Letters 96, 082905, 2010).", "limits": "There is no silicon channel, gate metal or fixed charge, and the layer was put at the interface by hand. The potentials have no explicit long-range electrostatics. PET-MAD's energies favour large dipoles more than r²SCAN's do, so it probably exaggerates differences between layers. The slab's free faces can set its gap. The melt's height is fixed by an assumed volume for each oxide, which the added thickness mostly repeats.", "note": "This is one small glass. Its step scatters from glass to glass by 0.6 to 1.2 V, depending on the layer, so only the mean of many is a prediction. A state's shares are as the DFT code divides it among the atoms, and another division would give other shares.", "zero_of_the_shifts": "The blank only adds HfO₂ to HfO₂, which should shift nothing, yet its vacuum step lies 0.26 ± 0.05 V from that of the stack with no layer, for an unknown cause. So the zero of these shifts is unsure by about that much, and those from the blank were mostly more negative than the measured ones. This layer's mean shift is negative from the blank and positive from the stack with no layer, so the calculation doesn't show which way it moves a threshold.", "threshold_shift_of_all_cells_V": {"mean": -0.12, "standard_error": 0.07, "cells": 124, "mean_from_the_stack_with_no_layer": 0.134}, "r2SCAN": {"vacuum_step_hafnia_less_silica_eV": 1.036, "slab_gap_eV": 0.7, "highest_filled_state_shares": {"Si": 0.0, "O": 0.95, "Hf": 0.04, "Ge": 0.0, "Ti": 0.01}, "lowest_empty_state_shares": {"Si": 0.03, "O": 0.49, "Hf": 0.02, "Ge": 0.4, "Ti": 0.07}, "threshold_shift_V": -2.637, "largest_force_left_eV_per_angstrom": 1.499, "dopants": {"Ge": {"effective_coordination_number": 3.76, "oxygen_bond_angstrom": 1.759, "share_of_its_oxygens_on_Si": 0.21, "share_of_its_oxygens_on_Hf": 0.64}, "Ti": {"effective_coordination_number": 3.83, "oxygen_bond_angstrom": 1.828, "share_of_its_oxygens_on_Si": 0.35, "share_of_its_oxygens_on_Hf": 0.65}}, "Si_O_Si_bridges": 40, "oxygens_on_one_Si": 16, "O_O_bonds": 0}, "structure_from_the_learned_potentials": {"cell_angstrom": [10.5, 10.5, 29.0], "elements": "Si Si Si Si O Si O O O O O O O O Si O Si O O O O Si Si O Si O Si Si O Si O Si O O Si O O Si Si O Si O O O Si O Si O O O O O O O O Si O O O Si O O O O O O Si O O O Si O O O O Hf Hf Hf O O Hf O Hf O Hf O O Hf O O Hf Hf O O Hf Hf O O Hf Hf O O O O Hf O O Hf O Hf O O Hf O O O O O O O Hf O O O O Hf Hf O O O O O Hf Hf O O O O O O O O Hf Hf O O O O O Ge O O O O O O O O Ti Ti O Ge Ti O Ti O Ge Ge", "tags": "101101010100101010011001100100000010100100011100110111110010110101011110122222222111122111122121111111221112212121212212111211212211122212122222111111111111111111111111", "positions_angstrom": [[3.541, 9.287, 16.79], [0.029, 0.477, 6.252], [3.301, 0.56, 11.69], [1.188, 1.256, 9.838], [0.359, 4.674, 5.612], [8.976, 2.453, 11.023], [9.82, 3.483, 7.635], [8.081, 1.17, 11.488], [0.684, 6.24, 7.822], [7.049, 9.156, 11.777], [0.181, 1.954, 5.6], [3.672, 9.9, 7.904], [10.054, 7.543, 10.105], [10.15, 7.222, 5.624], [4.495, 3.895, 9.561], [7.643, 7.976, 5.701], [10.324, 6.18, 9.223], [6.54, 6.491, 7.5], [8.519, 3.264, 5.332], [3.819, 8.257, 12.564], [1.12, 7.844, 12.206], [5.299, 6.483, 8.511], [2.772, 0.63, 7.302], [6.63, 3.33, 13.94], [8.246, 10.102, 11.226], [7.267, 3.893, 7.554], [9.726, 9.904, 8.773], [2.018, 4.855, 11.119], [4.418, 3.445, 8.003], [9.18, 8.419, 6.128], [9.658, 9.838, 5.452], [4.358, 3.107, 6.433], [4.987, 6.878, 5.421], [2.139, 1.494, 8.53], [10.143, 9.28, 15.989], [1.559, 10.446, 6.46], [2.804, 7.839, 16.712], [0.732, 6.16, 6.192], [6.57, 6.749, 5.911], [5.101, 8.005, 9.149], [3.713, 6.039, 6.084], [9.44, 8.628, 7.747], [3.912, 6.239, 7.688], [5.338, 3.052, 10.65], [3.903, 9.111, 9.342], [2.939, 6.18, 11.494], [8.556, 4.02, 8.509], [9.779, 0.637, 7.696], [4.093, 10.261, 10.476], [9.014, 7.162, 12.596], [2.232, 6.563, 5.691], [10.41, 2.145, 10.304], [5.358, 5.321, 9.614], [9.631, 9.523, 11.851], [8.174, 3.179, 9.804], [10.108, 7.974, 11.703], [7.074, 5.351, 5.261], [8.817, 5.601, 8.832], [10.219, 1.581, 13.165], [9.993, 3.36, 6.023], [0.666, 5.258, 10.27], [2.278, 1.576, 10.982], [3.708, 4.437, 5.736], [0.585, 10.219, 9.636], [3.584, 1.677, 6.344], [0.178, 7.755, 15.651], [7.146, 3.866, 5.929], [2.968, 4.083, 10.049], [2.65, 8.3, 10.032], [8.371, 9.957, 9.622], [2.609, 7.768, 11.579], [5.812, 2.971, 5.699], [8.557, 2.045, 15.833], [0.952, 6.421, 23.686], [7.955, 6.421, 23.679], [4.455, 10.302, 22.209], [6.204, 2.466, 23.309], [7.954, 10.304, 22.21], [6.204, 3.937, 21.916], [9.707, 6.466, 21.724], [9.704, 2.466, 23.316], [4.68, 10.435, 20.01], [4.907, 9.932, 13.882], [8.751, 7.208, 18.197], [9.747, 0.1, 19.259], [6.206, 6.465, 21.723], [9.705, 3.937, 21.925], [6.162, 4.049, 12.181], [2.788, 6.178, 14.533], [4.392, 4.506, 12.974], [2.553, 3.976, 14.368], [7.955, 5.052, 22.206], [7.95, 3.614, 23.736], [1.021, 4.865, 19.963], [0.955, 5.054, 22.212], [8.267, 3.053, 17.68], [1.804, 2.36, 18.374], [0.945, 7.536, 19.982], [4.5, 6.458, 13.599], [4.939, 4.236, 18.513], [6.741, 8.172, 19.582], [4.477, 2.284, 19.113], [2.701, 1.217, 21.726], [2.703, 9.19, 21.925], [1.166, 4.113, 17.865], [10.131, 9.695, 17.55], [5.968, 5.921, 18.122], [0.952, 10.304, 22.212], [6.206, 1.214, 21.726], [6.303, 1.353, 19.585], [2.701, 6.468, 21.728], [6.936, 3.182, 19.243], [4.454, 5.053, 22.208], [5.77, 5.791, 14.969], [4.456, 6.419, 23.682], [8.612, 9.556, 15.49], [9.704, 9.188, 21.92], [4.455, 3.612, 23.734], [1.052, 0.094, 20.096], [6.205, 9.186, 21.919], [2.763, 1.017, 19.365], [7.897, 0.062, 20.109], [8.108, 5.533, 20.08], [0.954, 1.172, 23.687], [6.439, 3.679, 16.834], [10.021, 6.3, 19.438], [2.704, 2.466, 23.312], [8.685, 3.524, 12.218], [7.953, 8.863, 23.737], [0.951, 8.864, 23.737], [3.853, 7.843, 19.541], [1.644, 4.157, 12.5], [2.568, 6.372, 19.559], [2.703, 7.716, 23.313], [4.455, 8.861, 23.736], [0.955, 3.614, 23.739], [4.292, 5.112, 20.162], [7.955, 1.171, 23.686], [3.106, 4.916, 17.998], [4.454, 1.17, 23.681], [2.704, 3.939, 21.923], [9.704, 1.217, 21.73], [6.205, 7.715, 23.309], [9.703, 7.715, 23.31], [9.641, 4.458, 17.918], [1.302, 4.615, 15.853], [1.041, 6.285, 17.839], [4.505, 0.962, 12.658], [5.082, 9.083, 17.302], [9.585, 3.149, 13.91], [2.07, 2.076, 14.478], [7.02, 0.881, 17.712], [2.198, 10.336, 12.717], [3.601, 9.844, 15.272], [9.53, 1.856, 18.604], [5.96, 8.119, 13.96], [2.851, 10.283, 17.841], [0.664, 10.217, 15.134], [1.559, 6.676, 16.095], [7.226, 7.599, 12.75], [6.338, 6.126, 12.177], [1.146, 0.766, 13.853], [7.592, 0.515, 15.996], [6.264, 0.439, 14.81], [5.18, 8.838, 19.107], [4.114, 3.59, 15.549], [5.759, 4.068, 15.294], [7.274, 6.634, 18.959]]}, "structure_after_r2SCAN": {"cell_angstrom": [10.5, 10.5, 29.0], "elements": "Si Si Si Si O Si O O O O O O O O Si O Si O O O O Si Si O Si O Si Si O Si O Si O O Si O O Si Si O Si O O O Si O Si O O O O O O O O Si O O O Si O O O O O O Si O O O Si O O O O Hf Hf Hf O O Hf O Hf O Hf O O Hf O O Hf Hf O O Hf Hf O O Hf Hf O O O O Hf O O Hf O Hf O O Hf O O O O O O O Hf O O O O Hf Hf O O O O O Hf Hf O O O O O O O O Hf Hf O O O O O Ge O O O O O O O O Ti Ti O Ge Ti O Ti O Ge Ge", "tags": "101101010100101010011001100100000010100100011100110111110010110101011110122222222111122111122121111111221112212121212212111211212211122212122222111111111111111111111111", "positions_angstrom": [[4.252, 9.171, 16.356], [0.029, 0.477, 6.252], [3.594, 0.548, 11.61], [1.269, 1.17, 9.854], [0.359, 4.674, 5.612], [9.225, 2.523, 11.092], [9.82, 3.483, 7.635], [8.287, 1.265, 11.53], [0.684, 6.24, 7.822], [7.036, 9.422, 11.92], [0.181, 1.954, 5.6], [3.672, 9.9, 7.904], [10.197, 7.496, 10.104], [10.15, 7.222, 5.624], [4.429, 3.883, 9.525], [7.643, 7.976, 5.701], [10.336, 6.124, 9.219], [6.54, 6.491, 7.5], [8.519, 3.264, 5.332], [4.061, 8.052, 12.461], [1.24, 7.951, 12.25], [5.299, 6.483, 8.511], [2.772, 0.63, 7.302], [6.862, 3.404, 13.488], [8.308, 10.195, 11.251], [7.267, 3.893, 7.554], [9.726, 9.904, 8.773], [1.968, 4.8, 11.022], [4.418, 3.445, 8.003], [9.18, 8.419, 6.128], [9.658, 9.838, 5.452], [4.358, 3.107, 6.433], [4.987, 6.878, 5.421], [2.139, 1.494, 8.53], [10.811, 9.113, 16.176], [1.559, 10.446, 6.46], [3.433, 7.822, 15.977], [0.732, 6.16, 6.192], [6.57, 6.749, 5.911], [5.153, 8.001, 9.135], [3.713, 6.039, 6.084], [9.44, 8.628, 7.747], [3.912, 6.239, 7.688], [5.299, 2.998, 10.54], [3.996, 9.142, 9.328], [2.772, 6.183, 11.193], [8.556, 4.02, 8.509], [9.779, 0.637, 7.696], [4.386, 10.297, 10.392], [9.166, 7.054, 12.558], [2.232, 6.563, 5.691], [10.55, 2.137, 10.258], [5.327, 5.311, 9.63], [9.598, 9.414, 11.814], [8.317, 3.357, 9.998], [10.237, 7.933, 11.699], [7.074, 5.351, 5.261], [8.817, 5.601, 8.832], [10.418, 0.832, 13.263], [9.993, 3.36, 6.023], [0.553, 5.077, 10.23], [2.38, 1.414, 10.994], [3.708, 4.437, 5.736], [0.597, 10.172, 9.629], [3.584, 1.677, 6.344], [0.591, 7.545, 15.837], [7.146, 3.866, 5.929], [2.895, 4.001, 9.956], [2.738, 8.462, 10.094], [8.386, 9.982, 9.653], [2.732, 7.735, 11.575], [5.812, 2.971, 5.699], [9.32, 2.29, 15.42], [2.056, 6.058, 23.523], [9.059, 6.058, 23.516], [5.558, 9.939, 22.045], [7.308, 2.104, 23.146], [9.058, 9.941, 22.047], [7.308, 3.574, 21.753], [10.81, 6.103, 21.56], [10.807, 2.104, 23.152], [5.68, 10.048, 19.774], [5.618, 10.094, 13.644], [9.692, 7.208, 18.434], [10.826, 0.325, 19.173], [7.309, 6.102, 21.56], [10.809, 3.575, 21.762], [6.139, 4.194, 11.908], [2.97, 5.994, 14.312], [4.487, 4.688, 12.768], [2.864, 3.912, 14.154], [9.059, 4.689, 22.043], [9.054, 3.252, 23.573], [2.046, 4.584, 19.811], [2.058, 4.691, 22.048], [9.062, 3.338, 17.517], [2.417, 1.976, 18.498], [2.068, 7.267, 19.981], [4.8, 6.51, 13.744], [5.926, 3.856, 18.406], [7.208, 7.68, 19.149], [5.388, 2.015, 19.115], [3.805, 0.855, 21.563], [3.807, 8.827, 21.762], [2.092, 3.83, 17.839], [11.058, 9.586, 17.677], [7.535, 5.186, 17.814], [2.056, 9.942, 22.049], [7.31, 0.852, 21.563], [7.273, 0.983, 19.465], [3.804, 6.106, 21.565], [7.81, 2.831, 18.979], [5.558, 4.69, 22.044], [5.94, 5.514, 15.012], [5.56, 6.056, 23.519], [9.356, 9.617, 15.654], [10.807, 8.826, 21.757], [5.559, 3.249, 23.571], [2.098, -0.269, 19.96], [7.309, 8.824, 21.756], [3.737, 0.696, 19.272], [8.992, -0.134, 19.859], [9.146, 5.167, 19.95], [2.057, 0.809, 23.524], [6.912, 3.144, 16.466], [11.058, 6.176, 19.426], [3.808, 2.103, 23.149], [9.504, 3.31, 12.488], [9.056, 8.5, 23.573], [2.055, 8.501, 23.574], [4.558, 7.494, 18.542], [1.751, 4.072, 12.423], [3.615, 6.045, 19.495], [3.807, 7.354, 23.15], [5.559, 8.498, 23.573], [2.058, 3.252, 23.576], [5.492, 4.983, 19.931], [9.058, 0.809, 23.522], [4.07, 4.406, 17.868], [5.557, 0.807, 23.518], [3.808, 3.576, 21.76], [10.807, 0.855, 21.566], [7.308, 7.352, 23.146], [10.807, 7.353, 23.146], [10.606, 4.458, 17.886], [1.886, 4.399, 15.847], [2.134, 6.112, 17.776], [4.775, 1.078, 12.547], [5.814, 8.79, 16.619], [10.172, 2.409, 13.924], [1.766, 2.105, 14.292], [7.532, 0.438, 17.474], [2.644, 10.167, 12.678], [4.25, 10.021, 14.983], [10.138, 1.812, 18.051], [6.312, 8.035, 13.995], [3.893, 10.049, 17.63], [1.405, 9.888, 15.236], [2.079, 6.52, 16.025], [7.422, 7.652, 12.64], [6.465, 6.242, 12.1], [1.534, 0.346, 13.851], [8.269, 0.53, 15.894], [7.062, 0.444, 14.534], [5.871, 8.618, 18.457], [4.444, 3.103, 15.002], [6.075, 3.746, 15.075], [8.251, 6.31, 18.931]]}, "run_times": ["melt and quench of 2 cells with the learned potential PET-MAD, 64 runs (168 atoms): 2,103 to 5,665 s each on 4 vCPUs (AMD EPYC, Intel Xeon).", "r²SCAN relaxation, 126 runs (168 atoms): 106 to 608 s each on 16 vCPUs (AMD EPYC, Intel Xeon).", "HSE06 single point, 4 runs (168 atoms): 455 to 755 s each on 16 vCPUs (AMD EPYC)."]}